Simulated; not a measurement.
{"formula": "Zn3InGaO6", "space_group": "Cm", "property": "electric field gradients and quadrupole couplings", "method": {"name": "r²SCAN", "program": "dft", "known_error": "In our tests on 74 crystals, 83 quadrupole couplings of various elements lay typically 10% from the measured ones, and within 25% four times in five, though small ones can be far off."}, "notes": ["The gradients are for atoms at rest. Vzz is the tensor's principal value of largest size. A coupling is the size of eQVzz/h, for the isotope's tabulated quadrupole moment Q (Stone, IAEA, INDC(NDS)-0833, 2021). A site's number counts its element's sites in the structure's order.", "Spin–orbit coupling is left out, which can move the gradients at and beside In. In our tests it moved some heavy elements' by next to nothing, and Bi's in Bi₂Se₃ by over half.", "The remaining notes are on the crystal's structure and ground state.", "The gap of an oxide of Zn, Cd, In or tetravalent Sn in r²SCAN is often half the real one."], "caution": "Some of these results are doubtful; see the notes after them.", "values": {"sites": {"Zn1": {"Vzz_1e21_V_per_m2": 3.31, "asymmetry": 0.59, "isotope": "67Zn", "quadrupole_coupling_size_MHz": 9.76, "highest_NQR_line_MHz": 2.76}, "Zn2": {"Vzz_1e21_V_per_m2": 2.44, "asymmetry": 0.54, "isotope": "67Zn", "quadrupole_coupling_size_MHz": 7.2, "highest_NQR_line_MHz": 2.06}, "Zn3": {"Vzz_1e21_V_per_m2": 4.59, "asymmetry": 0.43, "isotope": "67Zn", "quadrupole_coupling_size_MHz": 13.5, "highest_NQR_line_MHz": 3.93}, "Zn4": {"Vzz_1e21_V_per_m2": 3.52, "asymmetry": 0.39, "isotope": "67Zn", "quadrupole_coupling_size_MHz": 10.4, "highest_NQR_line_MHz": 3.02}, "Zn5": {"Vzz_1e21_V_per_m2": 2.61, "asymmetry": 0.96, "isotope": "67Zn", "quadrupole_coupling_size_MHz": 7.71, "highest_NQR_line_MHz": 2.05}, "Zn6": {"Vzz_1e21_V_per_m2": 1.36, "asymmetry": 0.04, "isotope": "67Zn", "quadrupole_coupling_size_MHz": 4.01, "highest_NQR_line_MHz": 1.2}, "Zn7": {"Vzz_1e21_V_per_m2": -3.76, "asymmetry": 0.94, "isotope": "67Zn", "quadrupole_coupling_size_MHz": 11.1, "highest_NQR_line_MHz": 2.96}, "Zn8": {"Vzz_1e21_V_per_m2": 0.73, "asymmetry": 0.51, "isotope": "67Zn", "quadrupole_coupling_size_MHz": 2.14, "highest_NQR_line_MHz": 0.615}, "Zn9": {"Vzz_1e21_V_per_m2": -1.93, "asymmetry": 0.28, "isotope": "67Zn", "quadrupole_coupling_size_MHz": 5.69, "highest_NQR_line_MHz": 1.68}, "Zn10": {"Vzz_1e21_V_per_m2": -2.4, "asymmetry": 0.78, "isotope": "67Zn", "quadrupole_coupling_size_MHz": 7.08, "highest_NQR_line_MHz": 1.94}, "Zn11": {"Vzz_1e21_V_per_m2": 1.11, "asymmetry": 0.14, "isotope": "67Zn", "quadrupole_coupling_size_MHz": 3.26, "highest_NQR_line_MHz": 0.975}, "Zn12": {"Vzz_1e21_V_per_m2": 3.56, "asymmetry": 0.32, "isotope": "67Zn", "quadrupole_coupling_size_MHz": 10.5, "highest_NQR_line_MHz": 3.09}, "In1": {"Vzz_1e21_V_per_m2": 6.97, "asymmetry": 0.06, "isotope": "115In", "quadrupole_coupling_size_MHz": 130, "highest_NQR_line_MHz": 21.7}, "In2": {"Vzz_1e21_V_per_m2": 6.9, "asymmetry": 0.15, "isotope": "115In", "quadrupole_coupling_size_MHz": 129, "highest_NQR_line_MHz": 21.4}, "In3": {"Vzz_1e21_V_per_m2": 7.12, "asymmetry": 0.2, "isotope": "115In", "quadrupole_coupling_size_MHz": 133, "highest_NQR_line_MHz": 22.1}, "In4": {"Vzz_1e21_V_per_m2": 6.94, "asymmetry": 0.24, "isotope": "115In", "quadrupole_coupling_size_MHz": 130, "highest_NQR_line_MHz": 21.5}, "Ga1": {"Vzz_1e21_V_per_m2": -6.19, "asymmetry": 0.04, "Vzz_axis": "at 12° to its shortest bond (to O)", "isotope": "69Ga", "quadrupole_coupling_size_MHz": 25.6, "highest_NQR_line_MHz": 12.8}, "Ga2": {"Vzz_1e21_V_per_m2": -3.91, "asymmetry": 0.97, "Vzz_axis": "along b", "isotope": "69Ga", "quadrupole_coupling_size_MHz": 16.2, "highest_NQR_line_MHz": 9.27}, "Ga3": {"Vzz_1e21_V_per_m2": -2.01, "asymmetry": 0.72, "Vzz_axis": "towards a neighbouring O", "isotope": "69Ga", "quadrupole_coupling_size_MHz": 8.3, "highest_NQR_line_MHz": 4.49}, "Ga4": {"Vzz_1e21_V_per_m2": 3.31, "asymmetry": 0.37, "Vzz_axis": "at 64° to its shortest bond (to O)", "isotope": "69Ga", "quadrupole_coupling_size_MHz": 13.7, "highest_NQR_line_MHz": 7.0}, "O1": {"Vzz_1e21_V_per_m2": -1.42, "asymmetry": 0.23, "isotope": "17O", "quadrupole_coupling_size_MHz": 0.877, "highest_NQR_line_MHz": 0.26}, "O2": {"Vzz_1e21_V_per_m2": 1.59, "asymmetry": 0.09, "isotope": "17O", "quadrupole_coupling_size_MHz": 0.984, "highest_NQR_line_MHz": 0.295}, "O3": {"Vzz_1e21_V_per_m2": -8.5, "asymmetry": 0.48, "isotope": "17O", "quadrupole_coupling_size_MHz": 5.26, "highest_NQR_line_MHz": 1.52}, "O4": {"Vzz_1e21_V_per_m2": 5.75, "asymmetry": 0.95, "isotope": "17O", "quadrupole_coupling_size_MHz": 3.56, "highest_NQR_line_MHz": 0.948}, "O5": {"Vzz_1e21_V_per_m2": 6.38, "asymmetry": 0.83, "isotope": "17O", "quadrupole_coupling_size_MHz": 3.95, "highest_NQR_line_MHz": 1.07}, "O6": {"Vzz_1e21_V_per_m2": -9.0, "asymmetry": 0.25, "isotope": "17O", "quadrupole_coupling_size_MHz": 5.57, "highest_NQR_line_MHz": 1.65}, "O7": {"Vzz_1e21_V_per_m2": -1.62, "asymmetry": 0.82, "isotope": "17O", "quadrupole_coupling_size_MHz": 1.0, "highest_NQR_line_MHz": 0.273}, "O8": {"Vzz_1e21_V_per_m2": 1.2, "asymmetry": 0.97, "isotope": "17O", "quadrupole_coupling_size_MHz": 0.745, "highest_NQR_line_MHz": 0.198}, "O9": {"Vzz_1e21_V_per_m2": 0.87, "asymmetry": 0.15, "isotope": "17O", "quadrupole_coupling_size_MHz": 0.536, "highest_NQR_line_MHz": 0.16}, "O10": {"Vzz_1e21_V_per_m2": 1.38, "asymmetry": 0.13, "isotope": "17O", "quadrupole_coupling_size_MHz": 0.857, "highest_NQR_line_MHz": 0.256}, "O11": {"Vzz_1e21_V_per_m2": 0.75, "asymmetry": 0.22, "isotope": "17O", "quadrupole_coupling_size_MHz": 0.463, "highest_NQR_line_MHz": 0.138}, "O12": {"Vzz_1e21_V_per_m2": 1.26, "asymmetry": 0.05, "isotope": "17O", "quadrupole_coupling_size_MHz": 0.782, "highest_NQR_line_MHz": 0.234}, "O13": {"Vzz_1e21_V_per_m2": -1.35, "asymmetry": 0.09, "isotope": "17O", "quadrupole_coupling_size_MHz": 0.834, "highest_NQR_line_MHz": 0.25}, "O14": {"Vzz_1e21_V_per_m2": 1.58, "asymmetry": 0.32, "isotope": "17O", "quadrupole_coupling_size_MHz": 0.981, "highest_NQR_line_MHz": 0.289}, "O15": {"Vzz_1e21_V_per_m2": -9.05, "asymmetry": 0.17, "isotope": "17O", "quadrupole_coupling_size_MHz": 5.6, "highest_NQR_line_MHz": 1.67}, "O16": {"Vzz_1e21_V_per_m2": -1.05, "asymmetry": 0.07, "isotope": "17O", "quadrupole_coupling_size_MHz": 0.647, "highest_NQR_line_MHz": 0.194}, "O17": {"Vzz_1e21_V_per_m2": 3.65, "asymmetry": 0.3, "isotope": "17O", "quadrupole_coupling_size_MHz": 2.26, "highest_NQR_line_MHz": 0.666}, "O18": {"Vzz_1e21_V_per_m2": -6.28, "asymmetry": 0.65, "isotope": "17O", "quadrupole_coupling_size_MHz": 3.89, "highest_NQR_line_MHz": 1.09}, "O19": {"Vzz_1e21_V_per_m2": -0.47, "asymmetry": 0.26, "isotope": "17O", "quadrupole_coupling_size_MHz": 0.293, "highest_NQR_line_MHz": 0.087}, "O20": {"Vzz_1e21_V_per_m2": 2.68, "asymmetry": 0.06, "isotope": "17O", "quadrupole_coupling_size_MHz": 1.66, "highest_NQR_line_MHz": 0.497}, "O21": {"Vzz_1e21_V_per_m2": 0.71, "asymmetry": 0.28, "isotope": "17O", "quadrupole_coupling_size_MHz": 0.438, "highest_NQR_line_MHz": 0.129}, "O22": {"Vzz_1e21_V_per_m2": 0.95, "asymmetry": 0.16, "isotope": "17O", "quadrupole_coupling_size_MHz": 0.588, "highest_NQR_line_MHz": 0.175}, "O23": {"Vzz_1e21_V_per_m2": 0.96, "asymmetry": 0.82, "isotope": "17O", "quadrupole_coupling_size_MHz": 0.597, "highest_NQR_line_MHz": 0.163}, "O24": {"Vzz_1e21_V_per_m2": 1.34, "asymmetry": 0.58, "isotope": "17O", "quadrupole_coupling_size_MHz": 0.828, "highest_NQR_line_MHz": 0.235}}}, "structure": {"cell": {"a": 27.829, "b": 3.276, "c": 11.397, "beta": 94.04}, "sites": [["Zn", "2a", 0, 0, 0], ["Zn", "2a", 0, 0, 0.4922], ["Zn", "2a", 0.0903, 0, 0.3397], ["Zn", "2a", 0.1863, 0, 0.0253], ["Zn", "2a", 0.1886, 0, 0.5268], ["Zn", "2a", 0.278, 0, 0.3732], ["Zn", "2a", 0.2821, 0, 0.876], ["Zn", "2a", 0.4981, 0, 0.2429], ["Zn", "2a", 0.4999, 0, 0.7431], ["Zn", "2a", 0.5948, 0, 0.0961], ["Zn", "2a", 0.7778, 0, 0.1225], ["Zn", "2a", 0.7828, 0, 0.6214], ["In", "2a", 0.3889, 0, 0.0594], ["In", "2a", 0.3903, 0, 0.5582], ["In", "2a", 0.8884, 0, 0.3086], ["In", "2a", 0.8918, 0, 0.8096], ["Ga", "2a", 0.0911, 0, 0.8452], ["Ga", "2a", 0.5942, 0, 0.5933], ["Ga", "2a", 0.6843, 0, 0.2747], ["Ga", "2a", 0.6901, 0, 0.7721], ["O", "2a", 0.0188, 0, 0.33], ["O", "2a", 0.0225, 0, 0.8318], ["O", "2a", 0.1011, 0, 0.518], ["O", "2a", 0.1054, 0, 0.0022], ["O", "2a", 0.1743, 0, 0.8415], ["O", "2a", 0.1824, 0, 0.3565], ["O", "2a", 0.2593, 0, 0.0319], ["O", "2a", 0.2604, 0, 0.5415], ["O", "2a", 0.3497, 0, 0.3873], ["O", "2a", 0.3517, 0, 0.8828], ["O", "2a", 0.4273, 0, 0.2324], ["O", "2a", 0.4305, 0, 0.7316], ["O", "2a", 0.5213, 0, 0.0829], ["O", "2a", 0.5242, 0, 0.5825], ["O", "2a", 0.5997, 0, 0.7631], ["O", "2a", 0.6104, 0, 0.2673], ["O", "2a", 0.6706, 0, 0.6137], ["O", "2a", 0.6782, 0, 0.1121], ["O", "2a", 0.7565, 0, 0.286], ["O", "2a", 0.7576, 0, 0.7851], ["O", "2a", 0.8495, 0, 0.1346], ["O", "2a", 0.8525, 0, 0.6379], ["O", "2a", 0.9291, 0, 0.9828], ["O", "2a", 0.9295, 0, 0.4825]], "relaxed_in": "r²SCAN", "starting_structure": "a calculated one from the Open Quantum Materials Database"}, "ground_state": {"method": "r²SCAN", "program": "dft", "energy_above_hull_meV_per_atom": 16, "magnetic_order": "none"}, "notes_on_the_results": {"notes": ["By Löwdin's projections, Ga1's p orbital along the axis of Vzz holds 0.44 electrons, and the two across it 0.43 each on average; Ga2's p orbital along the axis of Vzz holds 0.43 electrons, and the two across it 0.44 each on average; Ga4's p orbital along the axis of Vzz holds 0.43 electrons, and the two across it 0.45 each on average. These counts move charge from anions to cations, so they compare only between sites with like neighbours, and to about 0.03 electron. In our tests an imbalance of under 0.2 electron followed the gradient poorly.", "Where the asymmetry is near 1, Vzz's sign and axis say little."]}, "run_times": {"this_property": ["r²SCAN single point with electric field gradients (44 atoms, 96 k-points): 52 s on 16 vCPUs (AMD EPYC).", "r²SCAN single point (44 atoms, 96 k-points): 82 s on 16 vCPUs (AMD EPYC).", "Together these used 36 vCPU-minutes."]}}